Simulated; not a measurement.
{"formula": "BaCa2Ag9", "space_group": "R-3m", "property": "orbital make-up of the electronic states", "method": {"name": "r²SCAN, with Löwdin's projections of the states", "program": "our DFT code", "known_error": "In our tests on 61 crystals, our DFT code and VASP agreed within 0.05 eV on a centre and 1 point on a share nine times in ten, but another choice of orbitals often changes a share by 10 to 60% of itself, and typically moves a centre by 0.1 eV, or by 0.3 for an early metal's d and 0.7 for a metal's p."}, "notes": ["Our DFT code projects the states on free atoms' orbitals, made orthogonal by Löwdin's method, and our own script averages over energy, so counts and shares are approximate.", "A shell's centre is the mean energy of the middle 80% of its filled states, over all its element's atoms, and its marks are the means around their 10% and 90% points. Its count includes its share of the bonds, so a formally empty shell has one too.", "Energies are from the Fermi level, and states are counted down to −12 eV, or −17 for Ba 5p. A shell may have gaps between its marks, so its centre is a mean and needn't be a level. Weight in a distant band can pull a mark far out, and the centre too.", "Densities of states are of both spins, and are converged to about 5%, except beside narrow peaks and in dips. Those at the Fermi level are averaged over about 0.1 eV, so beside a steep edge they take in its tail.", "The empty d shells of Ba and Ca are projected on for the shares, and not for the counts.", "The d shells of Ba and Ca are wide enough to take in part of the neighbours' states, so their weight at the Fermi level can be too high.", "These states are calculated without spin–orbit coupling, which would split Ba 5p."], "caution": "Some of these results are doubtful; see the notes after them.", "structure": {"cell": {"a": 5.781, "c": 27.7}, "sites": [["Ba", "3a", 0, 0, 0], ["Ca", "6c", 0, 0, 0.1446], ["Ag", "3b", 0, 0, 0.5], ["Ag", "6c", 0, 0, 0.3328], ["Ag", "18h", 0.1657, 0.8343, 0.2483]], "relaxed_in": "r²SCAN", "starting_structure": "a calculated one from the Alexandria database"}, "values": {"filled_shells": {"Ba 5p": {"electrons_per_atom": 6.0, "centre_eV": -14.06, "lower_mark_eV": -14.1, "upper_mark_eV": -13.9}, "Ag 4d": {"electrons_per_atom": 9.9, "centre_eV": -4.9, "lower_mark_eV": -5.9, "upper_mark_eV": -3.9}}, "states_at_the_fermi_level_per_eV_per_atom": 0.35, "mean_states_per_eV_per_atom_in_ranges_from_the_fermi_level": {"−1.5 to 0 eV": 0.32, "−0.3 to 0 eV": 0.42, "0 to 0.3 eV": 0.37, "0 to 1.5 eV": 0.52}, "shares_at_the_fermi_level_percent": {"Ba 5d": 20, "Ca 3d": 19, "Ag 4d": 9, "the rest": 52}, "states_at_the_fermi_level_per_eV_per_atom_of_its_element": {"Ba 5d": 0.83, "Ca 3d": 0.4, "Ag 4d": 0.043}}, "ground_state": {"method": "r²SCAN", "program": "our DFT code", "energy_above_hull_meV_per_atom": 16, "magnetic_order": "none"}, "notes_on_the_results": {"notes": ["Within 1.5 eV of the Fermi level the density of states, per eV and atom and averaged over about 0.1 eV, is highest (0.61) at +0.40 eV. Within 1.5 eV of the Fermi level it is lowest (0.24) at −1.10 eV.", "The rest of the states lies in shells that aren't named, such as most elements' outer s, or in no orbital, as between the atoms. At the Fermi level it is so large that the named shells are a poor description. Most metals' empty p shells aren't projected on, so their neighbours' counts and shares take in part of that weight."]}, "run_times": {"this_property": ["Our DFT code, r²SCAN single point with density of states, 2 runs (12 atoms, 7×7×7 k-mesh, 13×13×13 k-mesh for the density of states): 43 to 53 s each on 16 vCPUs.", "Of these, the runs added for the analysis of the shells (methods run: r²SCAN) used 14 vCPU-minutes.", "Of these, the runs added for the analysis of the Fermi level (methods run: r²SCAN) used 11 vCPU-minutes.", "A calculation may also rest on runs that weren't added for it."]}}